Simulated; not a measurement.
{"formula": "Pd9AuSb2", "space_group": "P4/mmm", "property": "orbital make-up of the electronic states", "method": {"name": "r²SCAN, with Löwdin's projections of the states", "program": "our DFT code", "known_error": "In our tests on 61 crystals, our DFT code and VASP agreed within 0.05 eV on a centre and 1 point on a share nine times in ten, but another choice of orbitals often changes a share by 10 to 60% of itself, and typically moves a centre by 0.1 eV, or by 0.3 for an early metal's d and 0.7 for a metal's p."}, "notes": ["Our DFT code projects the states on free atoms' orbitals, made orthogonal by Löwdin's method, and our own script averages over energy, so counts and shares are approximate.", "A shell's centre is the mean energy of the middle 80% of its filled states, over all its element's atoms, and its marks are the means around their 10% and 90% points. Its count includes its share of the bonds, so a formally empty shell has one too.", "Energies are from the Fermi level, and states are counted down to −12 eV, or −17 for Sb 5s and Sb 5p. A shell may have gaps between its marks, so its centre is a mean and needn't be a level. Weight in a distant band can pull a mark far out, and the centre too.", "Densities of states are of both spins, and are converged to about 5%, except beside narrow peaks and in dips. Those at the Fermi level are averaged over about 0.1 eV, so beside a steep edge they take in its tail.", "The rest of the states lies in shells that aren't named, such as most elements' outer s, or in no orbital, as between the atoms. Most metals' empty p shells aren't projected on, so their neighbours' counts and shares take in part of that weight.", "These states are calculated without spin–orbit coupling, which would split Au 5d and Sb 5p."], "structure": {"cell": {"a": 4.002, "c": 11.98}, "sites": [["Pd", "1a", 0, 0, 0], ["Pd", "2e", 0, 0.5, 0.5], ["Pd", "2g", 0, 0, 0.3369], ["Pd", "4i", 0, 0.5, 0.1675], ["Au", "1c", 0.5, 0.5, 0], ["Sb", "2h", 0.5, 0.5, 0.3239]], "relaxed_in": "r²SCAN", "starting_structure": "a calculated one from the Alexandria database"}, "values": {"filled_shells": {"Pd 4d": {"electrons_per_atom": 9.4, "centre_eV": -2.57, "lower_mark_eV": -4.8, "upper_mark_eV": -0.7}, "Au 5d": {"electrons_per_atom": 9.7, "centre_eV": -3.89, "lower_mark_eV": -5.2, "upper_mark_eV": -1.3}, "Sb 5s": {"electrons_per_atom": 1.6, "centre_eV": -9.85, "lower_mark_eV": -11.4, "upper_mark_eV": -1.6}, "Sb 5p": {"electrons_per_atom": 3.0, "centre_eV": -4.81, "lower_mark_eV": -6.3, "upper_mark_eV": -1.6}}, "states_at_the_fermi_level_per_eV_per_atom": 0.46, "mean_states_per_eV_per_atom_in_ranges_from_the_fermi_level": {"−1.5 to 0 eV": 1.4, "−0.3 to 0 eV": 0.95, "0 to 0.3 eV": 0.27, "0 to 1.5 eV": 0.36}, "shares_at_the_fermi_level_percent": {"Pd 4d": 76, "Sb 5p": 7, "Au 5d": 4, "Sb 5s": 2, "the rest": 11}, "states_at_the_fermi_level_per_eV_per_atom_of_its_element": {"Pd 4d": 0.46, "Au 5d": 0.21, "Sb 5s": 0.06, "Sb 5p": 0.2}}, "ground_state": {"method": "r²SCAN", "program": "our DFT code", "energy_above_hull_meV_per_atom": 18, "magnetic_order": "none"}, "notes_on_the_results": {"notes": ["Within 1.5 eV of the Fermi level the density of states, per eV and atom and averaged over about 0.1 eV, is highest (2.00) at −1.40 eV. Within 1.5 eV of the Fermi level it is lowest (0.24) at +0.20 eV."]}, "run_times": {"this_property": ["Our DFT code, r²SCAN single point with density of states (12 atoms, 243 k-points, 1,536-point k-mesh for the density of states): 24 s on 16 vCPUs (AMD EPYC)."]}}